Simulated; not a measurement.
{"property": "core-level binding energies and their shifts (XPS)", "surface": "hydroxylated anatase TiO₂(001), with 4.7 terminal OH per nm²", "species": "N2H4 (hydrazine), adsorbed whole. 2 of its N are each bonded to 1 Ti of the surface.", "structure_from": "r²SCAN+rVV10 in our DFT code relaxed it, after a search with a learned potential. It's the lowest structure found in which the adsorbate stays whole, and its reactions, which may lead lower, weren't searched for. In that functional it lies at -1.17 eV from the clean slab and the free adsorbate.", "series": ["Core levels after adsorption of N2H4 on hydroxylated crystalline oxides, changing the oxide"], "slab": "The slab was cut from the bulk crystal, with 4 trilayers, of which the lowest 2 are held. Split water has opened every third row of its Ti–O–Ti bridges, at places that were sought with the learned potential PET-MAD and ranked in r²SCAN+rVV10. Its back has the same ending, which is held too. Here its cell has 16 H, 78 O, 36 Ti and 2 N in all, on 1.28 nm², which makes 0.78 of the added species per nm². The spacing of the opened rows is this cell's, and the slab leaves out the real clean face's reconstruction. One OH in six gives no hydrogen bond.", "definition": "A binding energy is the energy that takes one electron out of that atom's core shell, with the other electrons relaxed and the nuclei held, as in the main line of an X-ray photoelectron spectrum (XPS). It counts from the clean face's vacuum level, with the substrate's own lines held where they are on the clean face, as spectra are aligned in practice. A measured spectrum counts from the sample's Fermi level, and so lies several eV lower, so it's the distances between the lines here, the substrate's included, that compare with one. A shift is this line less the other, so that a positive one is a higher binding energy. Its initial-state part is the change in the depth of the shell's Kohn–Sham level without a hole, and its final-state part is the rest, which is negative where the hole is better screened. Satellites, multiplets and vibrations are left out.", "method": "Plane-wave PAW DFT in VASP 6.6.1, in r²SCAN, HSE06 and PBEsol, all on that one structure, with a cutoff of 450 eV, real-space projectors, Gaussian smearing of 0.05 eV, a shifted 2×2 mesh, and the Coulomb kernel cut off across the vacuum. The PAW files are H, O, Ti_sv and N_GW. Each energy is the difference of two self-consistent total energies, with and without the hole (ΔSCF). The hole is spherical and has no spin, and the rest of the core is frozen. The runs have no spin. The electron leaves the slab. Our own classical correction turns the thin slab, with a hole in every cell, into a thick solid with one hole. It treats the hole as a charge in a layered dielectric (after Komsa and Pasquarello, Phys. Rev. Lett. 110, 095505, 2013), whose permittivity is the slab's own answer to a field in r²SCAN. With a hole the bands' fillings are held, with few or no empty bands, so VASP's warnings of too few bands and of their order are expected. The energy is minimised until a step gains under 3 meV, or for at most 16 steps (twice, if those still gain over 30), in PBEsol from the ground state's orbitals, and then in each other functional from the last one's. That aims at the state which grows out of the ground state, though where the hole pulls an empty level down, electrons can drift into it. HSE06 took one point of that mesh, plus r²SCAN's change from there to the whole mesh. Charges are Bader's, from critic2, and count the hole's own. They're only a rough guide to a shift, since a hole makes its atom's basin swell, and the border between two atoms of one element moves easily. So a species' gain of Bader electrons overstates what the hole draws from the slab, most of all where its atom is bonded to the surface. A bond here is a distance within about 0.4 Å of the sum of two covalent radii.", "scale": "The calculation gives only differences, so each functional is made to match one measured line of each element, which no shift depends on: N 1s at 405.52 eV in NH3 gas (as given by Jana and Herbert, 2023); Ti 2p3/2 at 453.8 eV from the Fermi level in titanium (as given by the X-Ray Data Booklet), with HSE06 made to match r²SCAN on TiCl4 gas instead; O 1s at 539.9 eV in H2O gas (as given by Ozaki et al., 2016). ", "known_errors": "Our lab check was on OH, water and small molecules on oxides, half of them on TiO₂. r²SCAN missed 14 measured shifts between two lines of one element in one sample by 0.30 eV on average, or 11% of their mean size (HSE06 by 0.31 eV and PBEsol by 0.29 eV), and by 1.1 at most, and had the right sign in 14 of the 14 of 0.2 eV or more. It missed 4 distances between lines of unlike elements by 0.34 eV on average, or 0.16% (HSE06 by 0.26 eV and PBEsol by 0.53 eV), and by 0.5 at most. That met our own marks. A transition metal's own line in a compound is less sure: r²SCAN missed 6 measured shifts of Ti, Cr, Fe and Co between gases by 0.45 eV on average, or 18% (HSE06 by 0.30 eV). The scale of Ti is set in a metallic crystal, and carries over to other materials less well. On such scales r²SCAN's binding energies of gases were off from measurements by -0.1 to +0.1 eV for Sn, -1.2 to -0.3 eV for Ti, -1.1 to -0.3 eV for Cr, +0.3 to +0.4 eV for Fe and +0.2 to +0.9 eV for Co (at most 0.3%), and no other element was tested. A distance between such a line and another element's has that error too, and shifts between like compounds should be surer. On the molecules by which we chose the PAW files, r²SCAN's shifts differed on average from those of all-electron PySCF, whose whole core relaxes, by 0.04 eV for N (1%; 8 molecules; 0.02 eV in the final-state part alone), 0.09 eV for Ti (3%; 3 molecules; 0.10 eV in the final-state part alone) and 0.03 eV for O (2%; 8 molecules; 0.05 eV in the final-state part alone). In tests on a few insulators and semiconductors, a line moved by 0.03 eV on average and 0.16 at most with the holes twice as far apart, at the same coverage (21 holes, in PBEsol); by 0.03 eV on average and 0.10 at most with a thicker slab (9 holes, in PBEsol); by 0.01 eV on average and 0.08 at most with a finer k-mesh (15 holes, in PBEsol); by 0.03 eV on average and 0.13 at most with a cutoff of 600 eV and exact projectors (9 holes, in r²SCAN). Between our thin slabs of one compound, the distance of the substrate's own lines from each other varies by up to about 0.4 eV (0.7 in SrTiO₃). No shift of a surface species from a free molecule was checked against measurements, and such a one also has the error of the face's vacuum level. The lines are for this coverage, and include the field of the species in the other cells. In three PBEsol tests outside metals, a quarter of the coverage moved a line by 0.14 to 0.37 eV, or 14 to 27% of the species' change to the vacuum level. A line also depends on its structure: bonds 0.02 Å shorter moved one molecule's Hf 4f by 0.22 eV.", "substrate": {"about": "Its own lines are of a hole on one atom near the clean slab's middle, which is only 5 Å under its outermost atoms, moved by their initial-state shifts to the mean of that element's atoms there.", "binding_energy_eV": {"Ti 2p3/2": {"r²SCAN": 463.5, "HSE06": 463.84, "PBEsol": 463.03}, "O 1s": {"r²SCAN": 535.65, "HSE06": 535.76, "PBEsol": 535.69}}, "standard_deviation_of_those_atoms'_levels_in_r²SCAN_eV": {"Ti": 0.06, "O": 0.12}, "electronic_permittivity_in_the_slab's_middle_in_r²SCAN": 5.7, "change_of_the_vacuum_level_from_the_clean_face's_in_r²SCAN_eV": -0.88}, "lines": [{"line": "N 1s", "atom": "N1", "which_is": "N in N2H4, bonded to 2 H and N, and to Ti of the surface", "atoms_like_it_with_itself": 2, "bond_lengths_ang": {"H": [1.02, 1.02], "N": [1.43], "surface Ti": [2.39]}, "height_over_the_clean_face's_outermost_heavy_atom_ang": 0.4, "binding_energy_eV": {"r²SCAN": 406.62, "HSE06": 406.72, "PBEsol": 406.57}, "shifts": [{"from": "free N2H4's N bonded to 2 H and N", "eV": {"r²SCAN": 0.66, "HSE06": 0.73, "PBEsol": 0.57}, "initial-state_part_in_r²SCAN_eV": 2.75, "final-state_part_in_r²SCAN_eV": -2.09}], "in_r²SCAN": {"bader_charge_without_and_with_the_hole_e": [-0.81, -0.94], "species'_gain_of_bader_electrons_with_the_hole": 0.24, "correction_for_the_hole's_images_already_included_eV": 2.57}}, {"line": "Ti 2p3/2", "atom": "Ti2", "which_is": "surface Ti bonded to 5 O, and to N of the species", "atoms_like_it_with_itself": 2, "bond_lengths_ang": {"O": [1.83, 1.86, 1.91, 1.97, 1.97], "species N": [2.39]}, "height_over_the_clean_face's_outermost_heavy_atom_ang": -1.6, "binding_energy_eV": {"r²SCAN": 463.4, "HSE06": 463.67, "PBEsol": 462.96}, "shifts": [{"from": "the substrate's own line", "eV": {"r²SCAN": -0.1, "HSE06": -0.17, "PBEsol": -0.07}, "initial-state_part_in_r²SCAN_eV": -0.26, "final-state_part_in_r²SCAN_eV": 0.16}], "in_r²SCAN": {"bader_charge_without_and_with_the_hole_e": [2.3, 2.09], "correction_for_the_hole's_images_already_included_eV": 2.27}}], "agreement_of_the_functionals": {"shifts_whose_sign_they_agree_on": 1, "shifts_whose_sign_they_disagree_on": 0, "other_shifts_within_0.1_eV_of_zero_in_one_or_more": 1, "their_mean_span": "0.13 eV, or 34% of the shifts' mean size"}, "clean_face's_top_atoms'_binding_energies_in_r²SCAN_eV": ["Ti bonded to 5 O, 1.7 Å deep: 463.21"], "structure": {"about": "In Å, with z along the outward normal. The atoms with lines are numbered, and the rest of the species and the slab's nearest atoms follow.", "cell_ang": [[11.325, 0.0, 0.0], [0.0, 11.325, 0.0], [0.0, 0.0, 23.0]], "atoms": ["N1 0.00 0.00 0.00", "Ti2 1.24 0.34 -2.01", "N -1.21 0.76 0.01", "H -1.73 0.64 0.88", "H -0.96 1.74 -0.09", "H -0.25 -0.98 -0.09", "H 0.53 0.12 0.86", "O 1.47 -1.42 -1.52", "O 1.34 2.05 -1.31", "O -0.61 0.48 -2.49", "O 1.26 0.34 -3.98", "O 3.15 0.45 -2.46", "O -2.77 2.15 -1.44", "Ti -2.46 0.41 -2.00", "O -2.42 -1.32 -1.36", "Ti 3.13 0.35 -4.40", "Ti -0.61 0.34 -4.42", "O -0.63 3.70 -2.49", "Ti -2.53 3.81 -2.00", "Ti 1.34 -3.13 -1.94", "H -0.12 4.85 -0.43", "O -0.61 -3.32 -2.34", "O -2.11 4.81 -0.55", "Ti 1.26 3.69 -2.01", "O 1.34 -3.98 -0.38", "Ti -2.49 -2.99 -1.99", "O 0.85 4.80 -0.59"]}, "run_times": ["the ground state of a slab in VASP, in PBEsol and then r²SCAN, with its answer to a field (132 atoms): 1,861 s on 16 vCPUs (AMD EPYC).", "the ground state of a slab in VASP, in PBEsol and then r²SCAN and then HSE06 (132 atoms): 3,116 s on 16 vCPUs (AMD EPYC).", "a core hole of a slab in VASP, in PBEsol and then r²SCAN, 2 runs (132 atoms): 592 to 889 s each on 16 vCPUs (AMD EPYC).", "a core hole of a slab in VASP, in PBEsol and then r²SCAN and then HSE06, 2 runs (132 atoms): 3,181 to 3,533 s each on 16 vCPUs (AMD EPYC, Intel Xeon)."]}